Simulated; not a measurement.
{"formula": "Ca2RhGa", "space_group": "P2_1/m", "property": "orbital make-up of the electronic states", "method": {"name": "r²SCAN, with Löwdin's projections of the states", "program": "our DFT code", "known_error": "In our tests on 61 crystals, our DFT code and VASP agreed within 0.05 eV on a centre and 1 point on a share nine times in ten, but another choice of orbitals often changes a share by 10 to 60% of itself, and typically moves a centre by 0.1 eV, or by 0.3 for an early metal's d and 0.7 for a metal's p."}, "notes": ["Our DFT code projects the states on free atoms' orbitals, made orthogonal by Löwdin's method, and our own script averages over energy, so counts and shares are approximate.", "A shell's centre is the mean energy of the middle 80% of its filled states, over all its element's atoms, and its marks are the means around their 10% and 90% points. Its count includes its share of the bonds, so a formally empty shell has one too.", "Energies are from the Fermi level, and states are counted down to −12 eV, or −17 for Ga 4s and Ga 4p. A shell may have gaps between its marks, so its centre is a mean and needn't be a level. Weight in a distant band can pull a mark far out, and the centre too.", "Densities of states are of both spins, and are converged to about 5%, except beside narrow peaks and in dips. Those at the Fermi level are averaged over about 0.1 eV, so beside a steep edge they take in its tail.", "The rest of the states lies in shells that aren't named, such as most elements' outer s, or in no orbital, as between the atoms. Most metals' empty p shells aren't projected on, so their neighbours' counts and shares take in part of that weight.", "The empty d shell of Ca is projected on for the shares, and not for the counts.", "The d shell of Ca is wide enough to take in part of the neighbours' states, so its weight at the Fermi level can be too high."], "structure": {"cell": {"a": 5.868, "b": 4.176, "c": 8.408, "beta": 107.7}, "sites": [["Ca", "2e", 0.2024, 0.25, 0.4259], ["Ca", "2e", 0.7275, 0.25, 0.9312], ["Rh", "2e", 0.1671, 0.25, 0.7777], ["Ga", "2e", 0.6572, 0.25, 0.2779]], "relaxed_in": "r²SCAN", "starting_structure": "a calculated one from the Alexandria database"}, "values": {"filled_shells": {"Rh 4d": {"electrons_per_atom": 8.8, "centre_eV": -2.15, "lower_mark_eV": -3.0, "upper_mark_eV": -1.3}, "Ga 4s": {"electrons_per_atom": 1.5, "centre_eV": -6.46, "lower_mark_eV": -7.3, "upper_mark_eV": -2.3}, "Ga 4p": {"electrons_per_atom": 2.7, "centre_eV": -2.2, "lower_mark_eV": -3.4, "upper_mark_eV": -0.4}}, "states_at_the_fermi_level_per_eV_per_atom": 0.51, "mean_states_per_eV_per_atom_in_ranges_from_the_fermi_level": {"−1.5 to 0 eV": 0.5, "−0.3 to 0 eV": 0.44, "0 to 0.3 eV": 0.64, "0 to 1.5 eV": 0.74}, "shares_at_the_fermi_level_percent": {"Ga 4p": 32, "Ca 3d": 28, "Rh 4d": 20, "Ga 4s": 2, "the rest": 17}, "states_at_the_fermi_level_per_eV_per_atom_of_its_element": {"Ca 3d": 0.29, "Rh 4d": 0.41, "Ga 4s": 0.032, "Ga 4p": 0.66}}, "ground_state": {"method": "r²SCAN", "program": "our DFT code", "energy_above_hull_meV_per_atom": 39, "magnetic_order": "none"}, "notes_on_the_results": {"notes": ["Within 1.5 eV of the Fermi level the density of states, per eV and atom and averaged over about 0.1 eV, is highest (0.86) at +1.45 eV. Within 1.5 eV of the Fermi level it is lowest (0.34) at −0.35 eV."]}, "run_times": {"this_property": ["Our DFT code, r²SCAN single point with density of states, 2 runs (8 atoms, 315 k-points, 1,536-point k-mesh for the density of states): 30 to 32 s each on 16 vCPUs (AMD EPYC).", "Of these, the runs added for the analysis of the shells (methods run: r²SCAN) used 8.5 vCPU-minutes.", "Of these, the runs added for the analysis of the Fermi level (methods run: r²SCAN) used 8.0 vCPU-minutes.", "A calculation may also rest on runs that weren't added for it."]}}